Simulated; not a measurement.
{"formula": "CaY3Ti4O12", "space_group": "P1", "property": "spontaneous polarisation and its reversal", "method": {"name": "r²SCAN+U (U = 1.4 eV on Ti), by the Berry phase along a path from a relaxed non-polar structure, at 0 K", "program": "The DFT code, with our own scripts for that structure, the path, the branch and the barrier", "known_error": "The error of these figures isn't known, since our tests against measurement counted no such run."}, "notes": ["Of three far references that were found, DFT was given only the one that a learned potential, PET-OMat, chose after relaxing each itself. No value here is the potential's.", "References were sought only in the crystal's primitive cell. An antipolar order that needs a larger cell wasn't tried, and could lie far lower, even below the crystal.", "The search can miss a real ferroelectric, as in our tests it did NaNO₂, which reverses by turning its groups.", "The remaining notes are on the crystal's structure and ground state.", "r²SCAN+U can choose the wrong magnetic order, or give one to a crystal that really has none.", "A U can give moments to a compound with one d electron that really has none, as it does the metal SrVO₃, and VO₂, whose ions really pair.", "With a U, an order of the d orbitals can distort a crystal far more than it really does."], "caution": "Some of these results are doubtful; see the notes after them.", "structure": {"cell": {"a": 5.355, "b": 5.631, "c": 7.667, "alpha": 89.85, "beta": 89.94, "gamma": 89.98}, "sites": [["Ca", "1a", 0, 0, 0], ["Y", "1a", 0.4662, 0.5074, 0.9986], ["Y", "1a", 0.5052, 0.3702, 0.5043], ["Y", "1a", 0.968, 0.8672, 0.5053], ["Ti", "1a", 0.4833, 0.9393, 0.7532], ["Ti", "1a", 0.4843, 0.9397, 0.249], ["Ti", "1a", 0.9883, 0.4352, 0.7537], ["Ti", "1a", 0.9877, 0.4359, 0.2501], ["O", "1a", 0.0998, 0.4756, 0.4961], ["O", "1a", 0.1874, 0.7451, 0.8003], ["O", "1a", 0.1966, 0.7422, 0.1983], ["O", "1a", 0.2998, 0.2571, 0.7993], ["O", "1a", 0.3094, 0.2428, 0.1979], ["O", "1a", 0.3671, 0.9809, 0.495], ["O", "1a", 0.5866, 0.8998, 0.0111], ["O", "1a", 0.6792, 0.6468, 0.3174], ["O", "1a", 0.6844, 0.6281, 0.6989], ["O", "1a", 0.7817, 0.1301, 0.3178], ["O", "1a", 0.7869, 0.1276, 0.6937], ["O", "1a", 0.8704, 0.4063, 0.0095]], "relaxed_in": "r²SCAN+U (U = 1.4 eV on Ti)", "starting_structure": "a calculated one from the Materials Project"}, "values": {"spontaneous_polarisation_μC_per_cm2": null, "switching_barrier_upper_bound_meV_per_atom": null, "polar_well_depth_upper_bound_meV_per_atom": null, "ideal_switching_field_upper_bound_MV_per_cm": null}, "ground_state": {"method": "r²SCAN+U", "program": "dft", "energy_above_hull_meV_per_atom": 0, "magnetic_order": "ferrimagnetic", "kind_of_order_is_decided_in_this_method": false}, "notes_on_the_results": {"notes": ["Those differ slightly, which adds to the error of any difference between the runs, and can by itself fail a check.", "This run failed a check, so its figures are only in these notes, as calculated, and aren't given as values. The route that was found is so long and so high that it says little of the crystal's own polarisation.", "The polarisation came out as 69.9 μC/cm², along [−0.06 −0.12 −1]. The polarisation is the change from the reference, a non-polar structure halfway to the reversed crystal, on the one branch that the Berry phase follows over 10 points of a path from there to the crystal, which are interpolated and not relaxed. It is the charge that this route carries, and one that moves other atoms, or turns whole molecules, can give another size or the opposite sign.", "Relaxed with its symmetry held, the reference has space group P-1, and came out 267 meV per atom above the crystal.", "With its own axes and origin, it has a = 5.661 Å, b = 5.813 Å, c = 7.375 Å, alpha = 89.06°, beta = 88.49° and gamma = 84.68°, with Ca at 1a (0, 0, 0), Y at 1b (0, 0, 0.5), Y at 2i (0.4983, 0.5517, 0.2495), Ti at 1c (0, 0.5, 0), Ti at 1d (0.5, 0, 0), Ti at 1f (0.5, 0, 0.5), Ti at 1g (0, 0.5, 0.5), O at 2i (0.1091, 0.479, 0.2481), O at 2i (0.2535, 0.2403, 0.5735), O at 2i (0.2627, 0.2415, 0.9338), O at 2i (0.2883, 0.7096, 0.5478), O at 2i (0.3015, 0.7186, 0.9471) and O at 2i (0.3415, 0.9721, 0.2459).", "From the reference to the crystal, the crystal's sites move along the polarisation by Ca +1.90, Y1 +0.03, Y2 −0.01, Y3 +1.93, Ti1 0.00, Ti2 +0.03, Ti3 0.00, Ti4 +0.02, O1 +0.03, O2 +0.19, O3 −0.10, O4 −0.01, O5 0.00, O6 +0.01, O7 −0.01, O8 −0.08, O9 +0.06, O10 +0.02, O11 −0.09 and O12 −0.03 Å, measured from the mean of the O atoms.", "Barrier to reversal: 267 meV per atom, since the reference is the top of the path. Another route could be easier.", "Ideal switching field: 84.3 MV/cm, from the path's steepest slope of the energy against the polarisation, with the whole crystal turning over at once. Real crystals switch at far lower fields, by moving the walls between domains, if they don't break down first.", "The path has a gap at every point that was calculated, and the reference's is 0.36 eV.", "The search found only far references, which take a large shear, or a shift of over 1.2 Å for some atom or 0.56 Å as a root mean square. A real crystal may well not switch by so long a route.", "With a U this crystal's electrons have several states, which weren't searched again in the reference. That could therefore lie lower, so its energy, the well's depth and the field aren't given as values. Where a reference slides back into the crystal, it is relaxed again from a symmetric filling of the orbitals, which can leave it tens of meV per atom too high.", "The remaining notes are on the crystal's structure and ground state.", "The crystal's relaxation began in space group Pm with 20 atoms in the primitive cell, and didn't keep that symmetry.", "Against the structure on which the magnetic orders were first compared, the lowest one's relaxation shifts atoms by up to 0.09 Å."]}, "run_times": {"this_property": ["The learned potential PET-OMat, screening of polarisation-switching paths (20 atoms, 3 paths): 17 s on 4 vCPUs (Intel Xeon).", "r²SCAN+U relaxation, 2 runs (20 atoms, 80 k-points, spin-polarised): 23 s (2 steps) and 1.9 min (10 steps) on 16 vCPUs (AMD EPYC).", "r²SCAN+U single point (20 atoms, 168 k-points, spin-polarised): 35 s on 16 vCPUs (AMD EPYC).", "r²SCAN+U single point with band energies, 2 runs (20 atoms, 168 k-points, spin-polarised): 39 s (bands at 44 k-points) and 58 s (bands at 276 k-points) on 16 vCPUs (AMD EPYC).", "r²SCAN+U single point with Berry-phase polarisation, 8 runs (20 atoms, 100 k-points, spin-polarised): 96 s to 2.7 min each on 16 vCPUs (AMD EPYC), summing to 18 min.", "r²SCAN+U single point with Berry-phase polarisation, 2 runs (20 atoms, 100 k-points, spin-polarised): 23 to 30 s each on 16 vCPUs (AMD EPYC).", "Together these used 6.2 vCPU-hours."]}}